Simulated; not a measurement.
{"formula": "CdSnP2", "space_group": "I-42d", "property": "the gap in a hybrid made for molecules, with unscreened exchange at long range", "method": {"name": "a long-range corrected hybrid, starting from the crystal as relaxed in r²SCAN+rVV10", "program": "dft", "settings": {"hybrid": "CAM-B3LYP"}, "run_in": "CAM-B3LYP", "as_run": ["The DFT code calculated the crystal as relaxed in r²SCAN+rVV10, with no atom moved, in CAM-B3LYP, which has 19% exact exchange at short range and 65% at long range, with parameters fitted to molecules."], "in_general": "CAM-B3LYP (Yanai et al., 2004) and LC-ωPBE (Vydrov and Scuseria, 2006) lack a crystal's screening. Spin–orbit coupling and zero-point motion are left out. Allowing for those, in our tests CAM-B3LYP's gaps were 1 to 3 eV too wide in semiconductors and main-group oxides, and LC-ωPBE's 4 to 5, reaching 5 and 7 with partly filled d shells. CAM-B3LYP was within about 1 eV in alkali halides and alkaline-earth fluorides. The DFT code gives the levels and the moments. Our own scripts find the band edges, taking levels between the k-mesh's points from a like hybrid of shorter range."}, "notes": ["The DFT code calculated the crystal as relaxed in r²SCAN+rVV10, with no atom moved, in CAM-B3LYP, which has 19% exact exchange at short range and 65% at long range, with parameters fitted to molecules."], "structure": {"cell": {"a": 5.911, "c": 11.551}, "sites": [["Cd", "4a", 0, 0, 0], ["Sn", "4b", 0, 0, 0.5], ["P", "8d", 0.2571, 0.25, 0.125]], "relaxed_in": "r²SCAN+rVV10", "starting_structure": "a calculated one from the Materials Project"}, "values": {"band_gap_by_CAM-B3LYP_in_eV": 3.5}, "notes_on_the_results": {"notes": ["Band gap (CAM-B3LYP): 3.50 eV, direct, at Γ. r²SCAN+rVV10's own gap is 0.81 eV, and direct."]}, "run_times": {"this_calculation": ["CAM-B3LYP single point (8 atoms, 75 k-points): 25 s on 16 vCPUs (AMD EPYC)."]}}